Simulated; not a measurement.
{"formula": "Ti6AlSb2", "space_group": "P-62m", "property": "relaxed structure and formation energy", "method": {"name": "r²SCAN", "program": "dft", "known_error": "On compounds other than oxides and halides in our tests, it missed measured formation enthalpies by 0.06 eV per atom and volumes by 1.6% on average. Its competing phases and elements may have used any of our builds. Put on one zero, their energies agreed within 0.13 meV per atom in nine of ten, but about one magnetic run in fifty ended in another state."}, "notes": ["A learned potential took the relaxation's first steps, and DFT finished it. No distortion of lower symmetry was looked for, except any that an order of spins or orbitals brings, so the crystal may be unstable against one.", "The values with spin–orbit coupling rest on a further run, with no atom moved. All the others leave it out.", "The hull is built from a list of measured and predicted phases of these elements, in the same method. Most of those were relaxed by a learned potential and then loosely by DFT, which in a few left the potential's cell as it was.", "In our tests the cohesive energies of 22 transition metals missed by 0.4 eV per atom on average, and a compound carries its elements' errors in proportion.", "The states at the Fermi level are averaged over about 0.1 eV.", "A label such as Ti1 counts that element's sites, in the structure's order.", "The formation energy is relative to ω-Ti (lower in r²SCAN than its usual form), fcc Al and rhombohedral Sb.", "Our list of phases has no other structure of this formula, so none was compared."], "structure": {"cell": {"a": 7.088, "c": 3.792}, "sites": [["Ti", "3f", 0.3952, 0, 0], ["Ti", "3g", 0.7619, 0, 0.5], ["Al", "1a", 0, 0, 0], ["Sb", "2d", "1/3", "2/3", 0.5]], "relaxed_in": "r²SCAN", "before_relaxation": {"source": "a calculated one from the Open Quantum Materials Database", "space_group": "P-62m", "cell": {"a": 7.139, "c": 3.743}, "sites": [["Ti", "3f", 0.3942, 0, 0], ["Ti", "3g", 0.7591, 0, 0.5], ["Al", "1a", 0, 0, 0], ["Sb", "2d", "1/3", "2/3", 0.5]]}}, "values": {"formation_energy_eV_per_atom": -0.465, "energy_above_hull_meV_per_atom": 45, "cohesive_energy_eV_per_atom": 4.55, "band_gap_eV": 0.0, "states_at_fermi_level_per_eV_per_atom": 0.35, "unenhanced_sommerfeld_coefficient_mJ_per_K2_per_mol_of_atoms": 0.82, "density_g_per_cm3": 5.61, "volume_Å3_per_atom": 18.33, "magnetic_order": "none", "formation_energy_with_spin_orbit_eV_per_atom": -0.464, "band_gap_with_spin_orbit_eV": 0.0, "states_at_fermi_level_with_spin_orbit_per_eV_per_atom": 0.35, "dimensions_of_bonding": 3, "is_polar": false, "nearest_neighbours_Å": {"Ti–Al": 2.54, "Ti–Sb": 2.76}, "neighbours": {"Ti1": "1 Al at 2.80 Å, 4 Sb at 2.89 Å and 6 Ti (4 at 3.09 and 2 at 3.22 Å)", "Ti2": "2 Al at 2.54 Å, 2 Sb at 2.76 Å and 8 Ti (2 at 2.92, 4 at 3.09 and 2 at 3.22 Å)", "Al": "9 Ti (6 at 2.54 and 3 at 2.80 Å) [tricapped trigonal prism]", "Sb": "9 Ti (3 at 2.76 and 6 at 2.89 Å)"}, "shortest_distances_of_other_pairs_Å": {"Al–Al": 3.79, "Sb–Sb": 3.79}, "lowest_mixture_of_other_formulas": [{"formula": "Ti5AlSb2", "space_group": "I4/mcm", "share_of_atoms": 0.667, "formation_energy_eV_per_atom": -0.568, "structure_is_from": "OQMD"}, {"formula": "Ti3Sb", "space_group": "Pm-3n", "share_of_atoms": 0.222, "formation_energy_eV_per_atom": -0.444, "structure_is_from": "the Materials Project"}, {"formula": "Ti3Al", "space_group": "P6_3/mmc", "share_of_atoms": 0.111, "formation_energy_eV_per_atom": -0.296, "structure_is_from": "the Materials Project"}], "energy_above_that_mixture_meV_per_atom": 45}, "notes_on_the_results": {"notes": ["No lower state came from starting with parallel or opposed spins."]}, "run_times": {"relaxation_and_ground_state": ["The learned potential PET-MAD, first guess at the structure, which DFT may not use (9 atoms): 12 s on 4 vCPUs (Intel Xeon).", "r²SCAN single point, 11 runs: from 9 s (9 atoms, 225 k-points, light settings) to 34 s (9 atoms, 225 k-points, spin-polarised, light settings) on 4 vCPUs, summing to 3.2 min.", "r²SCAN single point, 3 runs (18 atoms, spin-polarised, light settings): from 23 s to 26 s (both of those: 180 k-points) on 16 vCPUs (AMD EPYC), summing to 75 s.", "r²SCAN relaxation (9 atoms, 270 k-points, 7 steps): 28 s on 4 vCPUs (Intel Xeon).", "r²SCAN single point with band energies (9 atoms, 396 k-points, bands at 144 k-points): 10 s on 16 vCPUs (AMD EPYC).", "r²SCAN single point with density of states (9 atoms, 128 k-points, 1,024-point k-mesh for the density of states): 18 s on 4 vCPUs (Intel Xeon).", "r²SCAN+SOC single point with density of states (9 atoms, 128 k-points, 1,024-point k-mesh for the density of states): 15 s on 16 vCPUs (AMD EPYC).", "Together these used 43 vCPU-minutes."]}}